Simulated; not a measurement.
{"formula": "C22H16Cl4CuS18", "space_group": "P-1", "property": "electric field gradients and quadrupole couplings", "method": {"name": "r²SCAN+rVV10", "program": "dft", "known_error": "In our tests on 74 crystals, none a known magnet or with a U, 83 quadrupole couplings lay typically 10% from the measured ones, but small ones can be far off, and in four salts with nearly degenerate d orbitals Fe's Mössbauer splittings were mostly 1.6 to 3 times too large."}, "notes": ["The gradients are for atoms at rest. Vzz is the tensor's principal value of largest size. A coupling is the size of eQVzz/h, for the isotope's tabulated quadrupole moment Q (Stone, IAEA, INDC(NDS)-0833, 2021). A site's number counts its element's sites in the structure's order.", "The gradients are those of the magnetic state, whose order, uneven filling of the orbitals or slight distortion can give a site a gradient or an asymmetry that the structure's symmetry forbids. Where it makes a site's atoms differ, the largest is given. An NQR line leaves out the hyperfine field of that order, which would split it.", "Our tests had no ²H. Where water or a CH₃, NH₃ or NH₄ group turns, a measured coupling is an average, and can be far smaller.", "The remaining notes are on the crystal's structure and ground state.", "r²SCAN binds monovalent Cu in halides too weakly against divalent Cu and the metal, by 0.3 to 0.5 eV for each Cu atom in our tests against measurement. So it makes the real CuCl, CuBr and CuI unstable, and halides with less Cu too stable.", "Without a U, the gap in r²SCAN+rVV10 of a compound with moments on an open d shell can be several times too narrow.", "r²SCAN+rVV10 can choose the wrong magnetic order, or give one to a crystal that really has none."], "caution": "Some of these results are doubtful; see the notes after them.", "structure": {"cell": {"a": 7.72, "b": 9.305, "c": 13.94, "alpha": 71.65, "beta": 84.93, "gamma": 69.81}, "sites": [["Cu", "1a", 0, 0, 0], ["C", "2i", 0.0095, 0.9983, 0.362], ["C", "2i", 0.0421, 0.4676, 0.1258], ["C", "2i", 0.1395, 0.8789, 0.4322], ["C", "2i", 0.141, 0.7421, 0.7812], ["C", "2i", 0.2691, 0.8195, 0.7574], ["C", "2i", 0.3303, 0.6211, 0.5678], ["C", "2i", 0.3439, 0.2189, 0.775], ["C", "2i", 0.3723, 0.473, 0.6449], ["C", "2i", 0.4192, 0.7685, 0.9422], ["C", "2i", 0.4481, 0.7134, 0.5381], ["C", "2i", 0.4866, 0.7814, 0.2103], ["H", "2i", 0.0222, 0.5881, 0.0744], ["H", "2i", 0.0848, 0.4626, 0.1996], ["H", "2i", 0.1419, 0.3761, 0.0968], ["H", "2i", 0.2781, 0.1345, 0.8189], ["H", "2i", 0.32, 0.7081, 0.9754], ["H", "2i", 0.3661, 0.8945, 0.9392], ["H", "2i", 0.386, 0.8737, 0.154], ["H", "2i", 0.4531, 0.2896, 0.0127], ["S", "2i", 0.0654, 0.1621, 0.2861], ["S", "2i", 0.1127, 0.7018, 0.507], ["S", "2i", 0.1807, 0.556, 0.8699], ["S", "2i", 0.2068, 0.9993, 0.66], ["S", "2i", 0.2123, 0.3773, 0.6797], ["S", "2i", 0.3407, 0.329, 0.4183], ["S", "2i", 0.3485, 0.8989, 0.447], ["S", "2i", 0.4228, 0.6227, 0.2863], ["S", "2i", 0.4845, 0.7472, 0.8174], ["Cl", "2i", 0.0577, 0.8318, 0.1603], ["Cl", "2i", 0.1858, 0.128, 0.0284]], "relaxed_in": "r²SCAN+rVV10", "starting_structure": "a measured one from the Crystallography Open Database"}, "values": {"sites": {"Cu": {"Vzz_1e21_V_per_m2": -6.98, "asymmetry": 0.05, "Vzz_axis": "at 90° to its shortest bond (to Cl)", "isotope": "63Cu", "quadrupole_coupling_size_MHz": 37.1, "highest_NQR_line_MHz": 18.6}, "C1": {"Vzz_1e21_V_per_m2": 1.54, "asymmetry": 0.21}, "C2": {"Vzz_1e21_V_per_m2": 3.34, "asymmetry": 0.15}, "C3": {"Vzz_1e21_V_per_m2": 1.42, "asymmetry": 0.34}, "C4": {"Vzz_1e21_V_per_m2": -1.65, "asymmetry": 0.38}, "C5": {"Vzz_1e21_V_per_m2": 1.65, "asymmetry": 0.15}, "C6": {"Vzz_1e21_V_per_m2": 1.9, "asymmetry": 0.01}, "C7": {"Vzz_1e21_V_per_m2": -2.92, "asymmetry": 0.04}, "C8": {"Vzz_1e21_V_per_m2": -1.59, "asymmetry": 0.02}, "C9": {"Vzz_1e21_V_per_m2": 3.12, "asymmetry": 0.09}, "C10": {"Vzz_1e21_V_per_m2": -2.01, "asymmetry": 0.33}, "C11": {"Vzz_1e21_V_per_m2": -2.82, "asymmetry": 0.38}, "H1": {"Vzz_1e21_V_per_m2": 2.64, "asymmetry": 0.05, "isotope": "2H", "quadrupole_coupling_size_MHz": 0.182, "highest_NQR_line_MHz": 0.139}, "H2": {"Vzz_1e21_V_per_m2": 2.76, "asymmetry": 0.04, "isotope": "2H", "quadrupole_coupling_size_MHz": 0.191, "highest_NQR_line_MHz": 0.145}, "H3": {"Vzz_1e21_V_per_m2": 2.71, "asymmetry": 0.03, "isotope": "2H", "quadrupole_coupling_size_MHz": 0.188, "highest_NQR_line_MHz": 0.142}, "H4": {"Vzz_1e21_V_per_m2": 2.83, "asymmetry": 0.07, "isotope": "2H", "quadrupole_coupling_size_MHz": 0.196, "highest_NQR_line_MHz": 0.15}, "H5": {"Vzz_1e21_V_per_m2": 2.76, "asymmetry": 0.03, "isotope": "2H", "quadrupole_coupling_size_MHz": 0.191, "highest_NQR_line_MHz": 0.145}, "H6": {"Vzz_1e21_V_per_m2": 2.76, "asymmetry": 0.04, "isotope": "2H", "quadrupole_coupling_size_MHz": 0.191, "highest_NQR_line_MHz": 0.145}, "H7": {"Vzz_1e21_V_per_m2": 2.65, "asymmetry": 0.05, "isotope": "2H", "quadrupole_coupling_size_MHz": 0.183, "highest_NQR_line_MHz": 0.14}, "H8": {"Vzz_1e21_V_per_m2": 2.79, "asymmetry": 0.06, "isotope": "2H", "quadrupole_coupling_size_MHz": 0.193, "highest_NQR_line_MHz": 0.148}, "S1": {"Vzz_1e21_V_per_m2": 18.1, "asymmetry": 0.71, "isotope": "33S", "quadrupole_coupling_size_MHz": 30.4, "highest_NQR_line_MHz": 16.4}, "S2": {"Vzz_1e21_V_per_m2": 18.5, "asymmetry": 0.92, "isotope": "33S", "quadrupole_coupling_size_MHz": 31.1, "highest_NQR_line_MHz": 17.6}, "S3": {"Vzz_1e21_V_per_m2": -22.5, "asymmetry": 0.85, "isotope": "33S", "quadrupole_coupling_size_MHz": 37.8, "highest_NQR_line_MHz": 21.1}, "S4": {"Vzz_1e21_V_per_m2": 17.9, "asymmetry": 0.65, "isotope": "33S", "quadrupole_coupling_size_MHz": 30.0, "highest_NQR_line_MHz": 16.0}, "S5": {"Vzz_1e21_V_per_m2": 16.7, "asymmetry": 0.45, "isotope": "33S", "quadrupole_coupling_size_MHz": 28.1, "highest_NQR_line_MHz": 14.5}, "S6": {"Vzz_1e21_V_per_m2": -18.5, "asymmetry": 0.93, "isotope": "33S", "quadrupole_coupling_size_MHz": 31.1, "highest_NQR_line_MHz": 17.6}, "S7": {"Vzz_1e21_V_per_m2": 18.2, "asymmetry": 0.71, "isotope": "33S", "quadrupole_coupling_size_MHz": 30.6, "highest_NQR_line_MHz": 16.5}, "S8": {"Vzz_1e21_V_per_m2": 16.8, "asymmetry": 0.34, "isotope": "33S", "quadrupole_coupling_size_MHz": 28.2, "highest_NQR_line_MHz": 14.4}, "S9": {"Vzz_1e21_V_per_m2": -26.5, "asymmetry": 0.71, "isotope": "33S", "quadrupole_coupling_size_MHz": 44.5, "highest_NQR_line_MHz": 24.0}, "Cl1": {"Vzz_1e21_V_per_m2": 14.0, "asymmetry": 0.4, "isotope": "35Cl", "quadrupole_coupling_size_MHz": 27.6, "highest_NQR_line_MHz": 14.2}, "Cl2": {"Vzz_1e21_V_per_m2": 13.5, "asymmetry": 0.32, "isotope": "35Cl", "quadrupole_coupling_size_MHz": 26.7, "highest_NQR_line_MHz": 13.6}}}, "ground_state": {"method": "r²SCAN+rVV10", "program": "dft", "energy_above_hull_meV_per_atom": 200, "magnetic_order": "ferromagnetic", "kind_of_order_is_decided_in_this_method": false}, "notes_on_the_results": {"notes": ["By Löwdin's projections, Cu's d orbitals hold 9.44 electrons, and dxy + dx²−y² − (dxz + dyz)/2 − dz² is −0.48, with z along the axis of Vzz. These counts move charge from anions to cations, so they compare only between sites with like neighbours, and to about 0.03 electron. A positive imbalance makes Vzz more positive, but uneven p orbitals, which aren't counted, often outweigh it.", "Where the asymmetry is near 1, Vzz's sign and axis say little.", "The remaining notes are on the crystal's structure and ground state.", "The magnetic order is undecided, since the lowest states are too close to rank with confidence. The spins lie 7.7 Å or more apart and hardly couple, so they would be paramagnetic at all but the lowest temperatures."]}, "run_times": {"this_property": ["r²SCAN+rVV10 single point with electric field gradients (61 atoms, 64 k-points, spin-polarised): 3.5 min on 16 vCPUs (Intel Xeon).", "r²SCAN+rVV10 single point (61 atoms, 64 k-points, spin-polarised): 1.9 min on 16 vCPUs (AMD EPYC).", "Together these used 86 vCPU-minutes."]}}